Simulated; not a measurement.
{"formula": "Lu4O4Se3", "space_group": "Amm2", "property": "relaxed structure and formation energy", "method": {"name": "r²SCAN", "program": "dft", "known_error": "On oxides and halides in our tests, it missed measured formation enthalpies by 0.07 eV per atom and volumes by 1% on average. Its competing phases and elements may have used any of our builds. Put on one zero, their energies agreed within 0.13 meV per atom in nine of ten, but about one magnetic run in fifty ended in another state."}, "notes": ["A learned potential took the relaxation's first steps, and DFT finished it. No distortion of lower symmetry was looked for, except any that an order of spins or orbitals brings, so the crystal may be unstable against one.", "The hull is built from a list of measured and predicted phases of these elements, in the same method. Most of those were relaxed by a learned potential and then loosely by DFT, which in a few left the potential's cell as it was.", "A label such as Lu1 counts that element's sites, in the structure's order.", "The formation energy is relative to hcp Lu (ferromagnetic in r²SCAN, unlike the real metal; the moments lower that metal by about 25 meV per Lu atom), O₂ molecules and trigonal Se.", "Our list of phases has no other structure of this formula, so none was compared.", "The gap in r²SCAN is typically 20 to 30% too narrow, by our tests."], "structure": {"cell": {"a": 8.221, "b": 3.746, "c": 12.145}, "sites": [["Lu", "2a", 0, 0, 0], ["Lu", "2b", 0.5, 0, 0.0145], ["Lu", "4c", 0.2387, 0, 0.6742], ["O", "2a", 0, 0, 0.5879], ["O", "2b", 0.5, 0, 0.6118], ["O", "4c", 0.2454, 0, 0.0788], ["Se", "2a", 0, 0, 0.3121], ["Se", "4c", 0.3513, 0, 0.3478]], "relaxed_in": "r²SCAN", "before_relaxation": {"source": "a calculated one from the Alexandria database", "space_group": "Amm2", "cell": {"a": 8.205, "b": 3.762, "c": 12.235}, "sites": [["Lu", "2a", 0, 0, 0], ["Lu", "2b", 0.5, 0, 0.007], ["Lu", "4c", 0.2429, 0, 0.6681], ["O", "2a", 0, 0, 0.5876], ["O", "2b", 0.5, 0, 0.603], ["O", "4c", 0.2468, 0, 0.0748], ["Se", "2a", 0, 0, 0.3157], ["Se", "4c", 0.344, 0, 0.3416]]}}, "values": {"formation_energy_eV_per_atom": -3.023, "energy_above_hull_meV_per_atom": 27, "cohesive_energy_eV_per_atom": 6.32, "band_gap_eV": 1.32, "gap_is_direct": true, "least_direct_gap_eV": 1.32, "density_g_per_cm3": 8.89, "volume_Å3_per_atom": 17.0, "magnetic_order": "none", "dimensions_of_bonding": 3, "is_polar": true, "nearest_neighbours_Å": {"Lu–O": 2.16, "Se–Se": 2.44}, "neighbours": {"Lu1": "4 O (2 at 2.16 and 2 at 2.23 Å) and 2 Se at 2.95 Å [1 more Se at 3.79 Å]", "Lu2 and Lu3": "4 O at 2.20 to 2.28 Å and 4 Se at 2.97 to 3.19 Å", "O1": "4 Lu (2 at 2.16 and 2 at 2.22 Å)", "O2": "4 Lu (2 at 2.21 and 2 at 2.28 Å)", "O3": "4 Lu (2 at 2.20 and 2 at 2.23 Å)", "Se1": "2 Se at 2.92 Å and 6 Lu (2 at 2.95 and 4 at 3.19 Å)", "Se2": "2 Se at 2.44 and 2.92 Å and 4 Lu (2 at 2.97 and 2 at 3.02 Å)"}, "shortest_distances_of_other_pairs_Å": {"Lu–Lu": 3.44}, "lowest_mixture_of_other_formulas": [{"formula": "Lu2O2Se", "space_group": "P6_3/mmc", "share_of_atoms": 0.909, "formation_energy_eV_per_atom": -3.354, "structure_is_from": "our own calculations"}, {"formula": "Se", "share_of_atoms": 0.091}], "energy_above_that_mixture_meV_per_atom": 27}, "notes_on_the_results": {"notes": ["Through its 4 O and 2 Se, Lu1 shares edges with 8 Lu, and corners with 6 Lu (Lu–O/Se–Lu 134 to 141°). Through its 4 O and 4 Se, Lu2 shares faces with 2 Lu, edges with 6 Lu, and corners with 6 Lu. Through its 4 O and 4 Se, Lu3 shares faces with 3 Lu, edges with 6 Lu, and corners with 7 Lu.", "The relaxed crystal is itself among the listed phases, one built by analogy with a form of Sm₄O₄Se₃.", "No moments survive from a start with parallel spins.", "The band gap is direct, at the zone-boundary point k = (0.5, 0, 0). Here k is in the reciprocal axes of the conventional cell."]}, "run_times": {"relaxation_and_ground_state": ["The learned potential PET-MAD, first guess at the structure, which DFT may not use (11 atoms): 17 s on 4 vCPUs (AMD EPYC).", "r²SCAN single point, 2 runs (11 atoms): 37 s (48 k-points, spin-polarised) and 51 s (240 k-points) on 4 vCPUs (Intel Xeon).", "r²SCAN relaxation (11 atoms, 48 k-points, 5 steps): 18 s on 4 vCPUs (Intel Xeon).", "r²SCAN single point with band energies, 3 runs (11 atoms, 48 k-points): from 20 s (bands at 26 k-points) to 64 s (bands at 82 k-points) on 4 vCPUs (Intel Xeon), summing to 1.7 min.", "Together these used 15 vCPU-minutes."]}}